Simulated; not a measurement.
{"formula": "BaCaCu2Zn2", "space_group": "P-3m1", "property": "electric field gradients and quadrupole couplings", "method": {"name": "r²SCAN", "program": "dft", "known_error": "In our tests on 74 crystals, 83 quadrupole couplings of various elements lay typically 10% from the measured ones, and within 25% four times in five, though small ones can be far off."}, "notes": ["The gradients are for atoms at rest. Vzz is the tensor's principal value of largest size. A coupling is the size of eQVzz/h, for the isotope's tabulated quadrupole moment Q (Stone, IAEA, INDC(NDS)-0833, 2021)."], "caution": "Some of these results are doubtful; see the notes after them.", "values": {"sites": {"Ba": {"Vzz_1e21_V_per_m2": -10.9, "asymmetry": 0.0, "isotope": "137Ba", "quadrupole_coupling_size_MHz": 62.4, "highest_NQR_line_MHz": 31.2}, "Ca": {"Vzz_1e21_V_per_m2": 0.18, "asymmetry": 0.0, "isotope": "43Ca", "quadrupole_coupling_size_MHz": 0.173, "highest_NQR_line_MHz": 0.037}, "Cu": {"Vzz_1e21_V_per_m2": 2.73, "asymmetry": 0.0, "Vzz_axis": "along c", "isotope": "63Cu", "quadrupole_coupling_size_MHz": 14.5, "highest_NQR_line_MHz": 7.25}, "Zn": {"Vzz_1e21_V_per_m2": 5.37, "asymmetry": 0.0, "isotope": "67Zn", "quadrupole_coupling_size_MHz": 15.8, "highest_NQR_line_MHz": 4.75}}}, "structure": {"cell": {"a": 4.417, "c": 8.209}, "sites": [["Ba", "1a", 0, 0, 0], ["Ca", "1b", 0, 0, 0.5], ["Cu", "2d", "1/3", "2/3", 0.297], ["Zn", "2d", "1/3", "2/3", 0.7045]], "relaxed_in": "r²SCAN", "starting_structure": "a calculated one from the Alexandria database"}, "ground_state": {"method": "r²SCAN", "program": "dft", "energy_above_hull_meV_per_atom": 54, "magnetic_order": "none"}, "notes_on_the_results": {"notes": ["By Löwdin's projections, Cu's d orbitals hold 9.80 electrons, and dxy + dx²−y² − (dxz + dyz)/2 − dz² is −0.01, with z along the axis of Vzz. These counts move charge from anions to cations, so they compare only between sites with like neighbours, and to about 0.03 electron. A positive imbalance makes Vzz more positive, but uneven p orbitals, which aren't counted, often outweigh it.", "At Ba, Ca and Zn, a coarser mesh of k-points may change the gradient by up to a quarter, or by 0.04 × 10²¹ V/m² where it is small."]}, "run_times": {"this_property": ["r²SCAN single point with electric field gradients (6 atoms, 3,630 k-points): 15 s on 16 vCPUs (AMD EPYC).", "r²SCAN single point with electric field gradients (6 atoms, 1,800 k-points): 33 s on 4 vCPUs (AMD EPYC).", "r²SCAN single point (6 atoms, 726 k-points): 21 s on 4 vCPUs (AMD EPYC).", "Together these used 7.6 vCPU-minutes."]}}